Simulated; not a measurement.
{"formula": "AlN", "space_group": "P6_3mc", "property": "the elastic constants, and the bulk, shear and Young's moduli", "method": {"name": "small strains, starting from the crystal as relaxed in r²SCAN", "program": "VASP 6.6.1", "run_in": "r²SCAN", "as_run": ["VASP strained the relaxed crystal, in r²SCAN."], "in_general": "The cell is strained slightly along each independent direction, its atoms are relaxed, and the elastic constants are read from the stresses, in the ground state's own method and magnetic order. The moduli are Hill's means for a dense polycrystal at 0 K. They say how a perfect crystal gives at first, and nothing of when it yields or breaks. Our DFT code, VASP or ABINIT gives the forces and stresses, and our own scripts fit the constants to them. Outside our DFT code they also relax the atoms, and they correct VASP's stress for its cutoff."}, "notes": ["VASP strained the relaxed crystal, in r²SCAN."], "structure": {"cell": {"a": 3.105, "c": 4.975}, "sites": [["Al", "2b", "1/3", "2/3", 0], ["N", "2b", "1/3", "2/3", 0.3816]], "relaxed_in": "r²SCAN", "starting_structure": "a measured one from the Crystallography Open Database"}, "values": {"bulk_modulus_in_GPa": 212, "shear_modulus_in_GPa": 134, "Young's_modulus_in_GPa": 332}, "notes_on_the_results": {"notes": ["Elastic constants in GPa (atoms relaxed under strains of about 1%, x along a and y in the plane of a and b): C₁₁ = 412, C₁₂ = 138, C₁₃ = 105, C₃₃ = 387, C₄₄ = 124.", "A polycrystal, by Hill's mean: bulk modulus 212 GPa, shear modulus 134 GPa, Young's modulus 332 GPa, Poisson's ratio 0.24."]}, "run_times": {"this_calculation": ["The learned potential PET-OMat, finite-difference Hessian to precondition DFT's relaxation, 4 runs (4 atoms): 10 to 11 s each on 4 vCPUs (AMD EPYC), summing to 42 s.", "VASP, r²SCAN relaxation in a fixed cell for the elastic constants, 4 runs (4 atoms, 600 k-points): from 63 s (2 steps) to 2.5 min (3 steps) on 4 vCPUs (Intel Xeon), summing to 7.3 min.", "Together these used 32 vCPU-minutes."]}}